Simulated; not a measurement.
{"formula": "NaV2Br6", "space_group": "C2/m", "property": "orbital make-up of the electronic states", "method": {"name": "r²SCAN+U+rVV10 (U = 1 eV on V), with Löwdin's projections of the states", "program": "our DFT code", "known_error": "In our tests on eleven compounds of Cr to Ni, VASP's U, which acts on other orbitals than our DFT code's, gave the d states 1 to 9 points more of the valence edge, in one made the lowest empty state another band's, and moved the d states' centre up by up to 0.4 eV and the anion's p down by up to 0.6 in the five where those were compared, while another choice of orbitals often changes a share by 10 to 60% of itself."}, "notes": ["Our DFT code projects the states on free atoms' orbitals, made orthogonal by Löwdin's method, and our own script averages over energy, so counts and shares are approximate.", "A shell's centre is the mean energy of the middle 80% of its filled states, over all its element's atoms, and its marks are the means around their 10% and 90% points. Its count includes its share of the bonds, so a formally empty shell has one too.", "Energies are from the Fermi level, and states are counted down to −17 eV. A shell may have gaps between its marks, so its centre is a mean and needn't be a level. Weight in a distant band can pull a mark far out, and the centre too.", "The U lowers the filled states of the shell that it acts on and raises the empty ones, so these figures depend on its size.", "Densities of states are of both spins, and are converged to about 5%, except beside narrow peaks and in dips. Those at the Fermi level are averaged over about 0.1 eV, so beside a steep edge they take in its tail.", "The rest of the states lies in shells that aren't named, such as most elements' outer s, or in no orbital, as between the atoms. Most metals' empty p shells aren't projected on, so their neighbours' counts and shares take in part of that weight.", "These states are calculated without spin–orbit coupling, which would split Br 4p.", "The remaining notes are on the crystal's structure and ground state.", "r²SCAN+U+rVV10 can choose the wrong magnetic order, or give one to a crystal that really has none.", "With a U, an order of the d orbitals can distort a crystal far more than it really does."], "caution": "The crystal's structure or ground state is in some doubt; see the notes after the results.", "values": {"filled_shells": {"V 3d": {"electrons_per_atom": 3.5, "centre_eV": -1.73, "lower_mark_eV": -4.1, "upper_mark_eV": -0.3}, "Br 4p": {"electrons_per_atom": 5.5, "centre_eV": -3.04, "lower_mark_eV": -4.5, "upper_mark_eV": -1.7}}, "states_at_the_fermi_level_per_eV_per_atom": 0.4, "mean_states_per_eV_per_atom_in_ranges_from_the_fermi_level": {"−1.5 to 0 eV": 0.38, "−0.3 to 0 eV": 0.34, "0 to 0.3 eV": 0.37, "0 to 1.5 eV": 0.074}, "shares_at_the_fermi_level_percent": {"V 3d": 82, "Br 4p": 17, "the rest": 1}, "states_at_the_fermi_level_per_eV_per_atom_of_its_element": {"V 3d": 1.48, "Br 4p": 0.1}}, "structure": {"cell": {"a": 6.588, "b": 11.518, "c": 6.359, "beta": 90.18}, "sites": [["Na", "2a", 0, 0, 0], ["V", "4h", 0, 0.3343, 0.5], ["Br", "4i", 0.3624, 0, 0.2667], ["Br", "8j", 0.179, 0.179, 0.7314]], "relaxed_in": "r²SCAN+U+rVV10 (U = 1 eV on V)", "starting_structure": "a calculated one from the Alexandria database"}, "ground_state": {"method": "r²SCAN+U+rVV10", "program": "our DFT code", "energy_above_hull_meV_per_atom": 23, "magnetic_order": "ferromagnetic", "kind_of_order_is_decided_in_this_method": false}, "notes_on_the_results": {"notes": ["Within 1.5 eV of the Fermi level the density of states, per eV and atom and averaged over about 0.1 eV, is highest (0.84) at −0.65 eV. It stays above half of that from −1.08 to −0.48 eV. Within 1.5 eV of the Fermi level it is lowest (0.000) at +1.25 eV.", "The remaining notes are on the crystal's structure and ground state.", "The crystal's structure is within 0.1 Å of space group P-31m.", "The crystal's relaxation began in space group P-31m with 9 atoms in the primitive cell, and didn't keep that symmetry.", "The magnetic order is undecided, since the lowest states are too close to rank with confidence.", "The electrons with a U may settle in several states, and this is the lowest that a search found in this cell.", "The crystal comes out as a metal with its U, which suits insulators: a U favours moments, and an order of charges or orbitals that would open a gap can be missed."]}, "run_times": {"this_property": ["Our DFT code, r²SCAN+U+rVV10 single point with density of states (9 atoms, 6×6×6 k-mesh, 1,584-point k-mesh for the density of states, spin-polarised): 39 s on 16 vCPUs (AMD EPYC)."]}}